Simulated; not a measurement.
{"material": "amorphous La₂Sn₂O₇ on 4H-SiC", "family": "amorphous insulators on GaN and silicon carbide", "design": {"channel": "4H-SiC", "host": "La", "guest": "Sn", "share": 0.5, "nitrogen": 0}, "what": "one cell of amorphous La₂Sn₂O₇", "formula": "La18Sn18O63", "method": "Quenched from the melt with the learned potential PET-MAD, which also gave the vibrations, and relaxed with its cell in r²SCAN (our DFT code). The gap with vibrations is from one snapshot, so its difference from the gap at rest is noisy. A gap is at Γ. It passes over one filled level for every 20 anions, and up to as many empty ones that are spread over fewer than ten atoms. The optical permittivity is from r²SCAN in VASP.", "check_against_measurements": {"summary": "Barriers for holes were compared with 18 photoemission values from three groups, mostly of simple oxides on GaN. A change of insulator within one group's values was 0.63 eV off, against 1.03 eV for predicting no change, but among the metal oxides alone it was hardly better than predicting no change. Barriers for electrons failed the same check (1.6 eV off, no better than no change), and oxynitrides, the interface's own dipole and the other properties are unchecked.", "properties": {"barrier for holes": {"bar": "missed, with an error in a change of 0.63 eV, where 0.5 was allowed and predicting no change gives 1.03", "least_change_taken_as_resolved": "0.65 eV"}}, "failed": {"barrier for electrons": "an error in a change of 1.63 eV, against a bar of 0.50 and 1.60 for predicting no change"}}, "known_limit": "Against 12 measured cases on GaN and SiC, ten of this method's conduction edges were within about 0.8 eV, as often high as low. MgO's was about 3 eV too low, and that of an oxide of Al and Ti 1.5 eV too high. So a change in the barrier for electrons between insulators was no better than predicting none.", "caveats": ["By our own rule, a cell is partly crystallised if its cations' strongest Bragg peak is over half a perfect crystal's. Glassy ones have 0.15 to 0.4 of it, and some lie between.", "The hybrid's gaps of these glasses can miss those of real films by about 2 eV either way. Silica's is 9.9 eV against a measured 8.9 (Afanas'ev and Stesmans, 2000), and MgO's barriers on GaN are 2.3 eV for holes and 0.1 for electrons, against a measured 1.2 and 2.8 (Supardan and colleagues, 2019)."], "quench_ps": 14.1, "partly_crystallised": false, "density_g_cm3": 6.386, "optical_permittivity_zz": 4.087, "gap_ev": {"r2scan": 3.028, "hse06": 4.026, "dielectric_dependent_pbe0": 4.716, "dielectric_dependent_pbe0_with_vibrations": 4.547}, "cations": {"La": {"anions_around": 7.389, "median_bond_angstrom": 2.517}, "Sn": {"anions_around": 5.667, "median_bond_angstrom": 2.057}}, "largest_force_left_ev_angstrom": 0.016, "structure_from_learned_potential": {"lattice_angstrom": [[11.366, 0.0, 0.0], [0.0, 11.366, 0.0], [0.0, 0.0, 11.366]], "sites_fractional": [["Sn", 0.0086, 0.5239, 0.6228], ["Sn", 0.5411, 0.32, 0.0289], ["O", 0.4106, 0.2391, 0.1188], ["La", 0.3012, 0.3981, 0.1794], ["La", 0.0867, 0.0622, 0.0675], ["O", 0.6593, 0.2987, 0.4923], ["Sn", 0.6264, 0.9194, 0.3902], ["La", 0.3235, 0.8724, 0.4726], ["O", 0.2394, 0.2212, 0.7269], ["O", 0.4293, 0.5125, 0.2965], ["Sn", 0.1709, 0.9942, 0.7382], ["O", 0.1041, 0.8383, 0.6904], ["O", 0.8924, 0.2455, 0.3628], ["La", 0.7268, 0.9667, 0.9455], ["O", 0.6526, 0.0355, 0.5285], ["O", 0.6698, 0.3815, 0.9114], ["O", 0.1549, 0.6023, 0.1533], ["Sn", 0.5818, 0.4295, 0.3613], ["O", 0.315, 0.0096, 0.6322], ["O", 0.1812, 0.759, 0.9522], ["La", 0.2746, 0.1967, 0.5167], ["Sn", 0.8312, 0.3338, 0.5039], ["O", 0.9382, 0.014, 0.2851], ["O", 0.6268, 0.6214, 0.292], ["O", 0.9164, 0.3539, 0.8693], ["O", 0.7691, 0.8261, 0.3625], ["O", 0.4514, 0.306, 0.3964], ["O", 0.6182, 0.9534, 0.7513], ["La", 0.0206, 0.2426, 0.7306], ["O", 0.4502, 0.2849, 0.8652], ["Sn", 0.3417, 0.8458, 0.9899], ["O", 0.9367, 0.598, 0.0036], ["La", 0.5707, 0.3879, 0.7028], ["O", 0.3138, 0.6957, 0.3624], ["La", 0.8004, 0.5678, 0.8434], ["Sn", 0.4645, 0.6874, 0.2651], ["Sn", 0.0566, 0.3131, 0.3339], ["Sn", 0.7917, 0.2529, 0.9423], ["O", 0.9412, 0.6694, 0.5222], ["La", 0.7326, 0.65, 0.4857], ["O", 0.1199, 0.4414, 0.7485], ["O", 0.1578, 0.59, 0.5545], ["Sn", 0.2865, 0.3617, 0.8164], ["Sn", 0.0531, 0.7138, 0.0653], ["La", 0.7914, 0.5274, 0.181], ["Sn", 0.0205, 0.0106, 0.4477], ["O", 0.5641, 0.798, 0.5013], ["O", 0.9338, 0.7067, 0.2253], ["O", 0.1067, 0.2591, 0.166], ["O", 0.7608, 0.7223, 0.6861], ["O", 0.2155, 0.3833, 0.3788], ["O", 0.8872, 0.9375, 0.549], ["O", 0.0101, 0.3698, 0.5242], ["O", 0.8548, 0.1872, 0.6104], ["O", 0.3008, 0.9466, 0.8488], ["O", 0.43, 0.7152, 0.0954], ["Sn", 0.7692, 0.0375, 0.6662], ["La", 0.2182, 0.6692, 0.7584], ["O", 0.5894, 0.5801, 0.8012], ["O", 0.497, 0.9501, 0.9846], ["Sn", 0.8655, 0.8678, 0.2194], ["O", 0.4897, 0.8649, 0.2876], ["O", 0.6417, 0.171, 0.0362], ["O", 0.0883, 0.0804, 0.6024], ["O", 0.0857, 0.085, 0.8636], ["O", 0.7672, 0.4651, 0.3875], ["O", 0.8634, 0.9293, 0.7779], ["O", 0.4032, 0.0633, 0.4137], ["O", 0.7298, 0.1446, 0.8117], ["O", 0.6164, 0.086, 0.3138], ["O", 0.8424, 0.3423, 0.0948], ["O", 0.8282, 0.4615, 0.6389], ["O", 0.224, 0.3844, 0.9733], ["O", 0.1197, 0.87, 0.4131], ["O", 0.4105, 0.7217, 0.8721], ["O", 0.4545, 0.4744, 0.034], ["O", 0.2714, 0.9586, 0.1093], ["La", 0.3446, 0.5293, 0.5006], ["La", 0.0929, 0.6503, 0.3551], ["O", 0.3708, 0.4677, 0.7073], ["O", 0.6884, 0.6395, 0.0171], ["O", 0.1178, 0.1489, 0.3876], ["O", 0.9774, 0.8754, 0.0723], ["La", 0.0351, 0.4155, 0.0412], ["O", 0.7294, 0.9478, 0.1487], ["La", 0.4578, 0.0465, 0.1661], ["La", 0.454, 0.0798, 0.7899], ["Sn", 0.9274, 0.7985, 0.6654], ["La", 0.5433, 0.764, 0.7024], ["O", 0.6293, 0.3651, 0.1996], ["O", 0.985, 0.6467, 0.7547], ["O", 0.4788, 0.2087, 0.626], ["O", 0.8783, 0.1142, 0.0204], ["La", 0.7825, 0.1695, 0.2094], ["O", 0.9935, 0.4657, 0.2664], ["O", 0.3551, 0.7235, 0.6199], ["Sn", 0.5228, 0.6181, 0.9671], ["Sn", 0.5429, 0.1666, 0.4645], ["O", 0.5572, 0.5172, 0.5239]]}, "structure_after_r2scan": {"lattice_angstrom": [[11.448, 0.029, -0.138], [0.029, 11.248, -0.033], [-0.138, -0.033, 11.401]], "sites_fractional": [["Sn", 0.0102, 0.5253, 0.6231], ["Sn", 0.5414, 0.3212, 0.0299], ["O", 0.4127, 0.2414, 0.1188], ["La", 0.3005, 0.3989, 0.1803], ["La", 0.0854, 0.0608, 0.0637], ["O", 0.6603, 0.2984, 0.4931], ["Sn", 0.6285, 0.9184, 0.391], ["La", 0.3236, 0.8745, 0.4678], ["O", 0.2417, 0.2153, 0.731], ["O", 0.4299, 0.513, 0.2952], ["Sn", 0.1719, 0.9995, 0.7366], ["O", 0.1011, 0.8423, 0.6942], ["O", 0.8927, 0.2431, 0.3644], ["La", 0.7211, 0.9658, 0.9455], ["O", 0.652, 0.0347, 0.5305], ["O", 0.6682, 0.3831, 0.9128], ["O", 0.1544, 0.5942, 0.153], ["Sn", 0.5828, 0.4304, 0.3613], ["O", 0.313, 0.0089, 0.63], ["O", 0.1837, 0.755, 0.956], ["La", 0.2746, 0.1992, 0.5192], ["Sn", 0.8319, 0.3326, 0.5044], ["O", 0.9366, 0.0136, 0.2873], ["O", 0.6254, 0.6193, 0.2914], ["O", 0.9143, 0.353, 0.8706], ["O", 0.7693, 0.8251, 0.3591], ["O", 0.4513, 0.3099, 0.3986], ["O", 0.6152, 0.9503, 0.7526], ["La", 0.0204, 0.2462, 0.7312], ["O", 0.4498, 0.2844, 0.8668], ["Sn", 0.342, 0.8456, 0.9886], ["O", 0.9372, 0.598, 0.0034], ["La", 0.57, 0.3849, 0.704], ["O", 0.3129, 0.6964, 0.3571], ["La", 0.803, 0.5667, 0.842], ["Sn", 0.4639, 0.688, 0.264], ["Sn", 0.0553, 0.3124, 0.3355], ["Sn", 0.7893, 0.2528, 0.9411], ["O", 0.9425, 0.6697, 0.5225], ["La", 0.7355, 0.6499, 0.4858], ["O", 0.1204, 0.4415, 0.7514], ["O", 0.1592, 0.5886, 0.5572], ["Sn", 0.2869, 0.3608, 0.8183], ["Sn", 0.0567, 0.7117, 0.0655], ["La", 0.7912, 0.5281, 0.1824], ["Sn", 0.0195, 0.0107, 0.449], ["O", 0.5672, 0.7962, 0.4991], ["O", 0.9355, 0.7046, 0.2257], ["O", 0.1048, 0.2577, 0.1681], ["O", 0.7625, 0.7215, 0.6863], ["O", 0.2129, 0.3888, 0.3781], ["O", 0.8877, 0.9392, 0.5504], ["O", 0.011, 0.3693, 0.5244], ["O", 0.8543, 0.1879, 0.6134], ["O", 0.2994, 0.9443, 0.8465], ["O", 0.4331, 0.7171, 0.0942], ["Sn", 0.7679, 0.0391, 0.6682], ["La", 0.2201, 0.6736, 0.756], ["O", 0.5898, 0.5795, 0.8014], ["O", 0.4948, 0.9518, 0.9853], ["Sn", 0.8667, 0.8662, 0.2194], ["O", 0.4903, 0.8654, 0.2879], ["O", 0.6411, 0.1702, 0.0339], ["O", 0.0876, 0.0847, 0.6012], ["O", 0.0857, 0.0879, 0.8626], ["O", 0.767, 0.4641, 0.3886], ["O", 0.8616, 0.9306, 0.7794], ["O", 0.4026, 0.0663, 0.4133], ["O", 0.7215, 0.1494, 0.8072], ["O", 0.6173, 0.0859, 0.3155], ["O", 0.8409, 0.3426, 0.0942], ["O", 0.8327, 0.4614, 0.6393], ["O", 0.2223, 0.3792, 0.9734], ["O", 0.1183, 0.869, 0.414], ["O", 0.4111, 0.7217, 0.8704], ["O", 0.4561, 0.4775, 0.0319], ["O", 0.272, 0.9595, 0.1067], ["La", 0.347, 0.5304, 0.4989], ["La", 0.0923, 0.6465, 0.3568], ["O", 0.3685, 0.4624, 0.7045], ["O", 0.6906, 0.6483, 0.0151], ["O", 0.1193, 0.148, 0.3886], ["O", 0.9807, 0.8733, 0.0758], ["La", 0.0339, 0.4127, 0.0423], ["O", 0.7312, 0.9464, 0.1464], ["La", 0.4572, 0.0473, 0.166], ["La", 0.4524, 0.0788, 0.79], ["Sn", 0.9271, 0.8007, 0.6674], ["La", 0.5435, 0.7601, 0.6986], ["O", 0.6301, 0.3633, 0.2007], ["O", 0.9874, 0.6485, 0.7556], ["O", 0.4793, 0.2072, 0.6254], ["O", 0.8754, 0.1124, 0.0179], ["La", 0.781, 0.1682, 0.2087], ["O", 0.989, 0.4647, 0.2669], ["O", 0.3557, 0.7243, 0.6156], ["Sn", 0.5261, 0.6208, 0.9662], ["Sn", 0.5428, 0.1675, 0.4643], ["O", 0.5586, 0.519, 0.5255]]}, "run_times": ["r²SCAN and HSE06 on the channel's crystal in our DFT code (8 atoms): 8 s on 16 vCPUs (Intel Xeon).", "melt, quench and vibrations of the glass with PET-MAD, 6 runs (99 atoms): 1,789 to 1,853 s each on 4 vCPUs (AMD EPYC).", "r²SCAN relaxation of the glass in our DFT code, 6 runs (99 atoms): 141 to 544 s each on 16 vCPUs (AMD EPYC).", "levels of the glass in our DFT code, once with HSE06 and twice with dielectric-dependent PBE0, 6 runs (99 atoms): 330 to 465 s each on 16 vCPUs (AMD EPYC).", "melt and quench of the insulator on the channel with PET-MAD, 10 runs (268 atoms): 688 to 6,165 s each on 16 vCPUs (AMD EPYC, Intel Xeon).", "r²SCAN relaxation of the stack in our DFT code, 10 runs (364 atoms): 269 to 639 s each on 16 vCPUs (AMD EPYC, Intel Xeon)."]}